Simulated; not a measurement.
{"step": "N(CH3)2* → CH3N* + CH3*", "face": "γ-TiAl(110)", "about": "Part of a network of reactions for the thermal atomic layer deposition of TiAl on itself. The slab was cut from the crystal at rev-vdW-DF2's lattice (a = 2.808, c = 4.064 Å), and is 8.4 Å thick, with its lowest 57% of atoms held and Al outermost. Its indices are those of the usual four-atom cell, whose a is √2 times that one. In rev-vdW-DF2 it had the lowest surface energy, by only 1 to 3%, of 8 endings of 5 low-index faces that aren't polar, each in its smallest cell, at chemical potentials midway between those of the film's equilibria with its two neighbouring solids. In rev-vdW-DF2's tests of this slab with Cl, CO and an adatom, a finer k-mesh than the energies' moved an energy of adsorption by up to 0.02 eV (1.3%), a wider cell (where the site was the same) by 0.02 eV (1.4%), and more held layers by 0.09 eV (6.0%), where the percentages are of those energies' mean size. The film is taken to be this form of the crystal, though it may grow in another, or be amorphous. The clean slab has no moment in rev-vdW-DF2, but r²SCAN+rVV10 has a magnetic state that is 5 meV an atom lower, which isn't used.", "method": "Plane-wave PAW DFT in our DFT code. rev-vdW-DF2 made the structures and vibrations, from starts that learned potentials proposed, and r²SCAN+rVV10, optB88-vdW and RPBE are single points on those structures. optB88-vdW is close kin to rev-vdW-DF2, so their agreement shows little, and RPBE has no dispersion, so it binds large fragments too weakly. A star marks what is adsorbed. Each fragment is alone in its cell on a clean face, where a film that grows is crowded and rough. Energies are electronic, with no zero-point energy unless they say so. The slab is Al48Ti36, with its lowest 48 atoms held, in a cell of 1.37 nm² by 25 Å, with a dipole correction. Its k-mesh is 2×2 shifted for structures and 3×3 for energies, which are extrapolated from a Gaussian smearing of 0.2 eV. Each energy had a search for lower electronic states. rev-vdW-DF2's also tested for a magnet, and the other methods have spin only where it found one. Wavenumbers are with the slab held still, so by the reduced mass the stretch of a bond to one of its atoms is too low, by up to about half where that atom is much the lighter. Reactants and products are each at their lowest found, and apart, from runs that aren't among those timed here. Atoms count as bonded within 1.22 times the sum of their covalent radii plus 0.1 Å, and hollows of different stacking aren't told apart.", "search": "The learned potential PET-MAD began 18 scans and 40 guesses with the bonds half made, and refined the lowest, which it also tried at 24 other places. Another learned potential climbed from 32 copies of the lowest tops. DFT tried 2 of the lowest paths, and a lower one may exist. Moves between sites and conformers are taken to be faster than the step. One calculator jumped between all these structures, which is the likely cause of any warning on its trajectory's energy.", "known_errors": ["Against 15 barriers of small molecules on Ru, Rh, Ir and NiAl, derived from measurements (three are those of functionals that match molecular beams, one of them RPBE), the mean absolute error was 0.41 eV (46% of the mean size) in rev-vdW-DF2, 0.50 (55%) in r²SCAN+rVV10, 0.35 (39%) in optB88-vdW and 0.16 (18%) in RPBE. On average rev-vdW-DF2 put the 7 from the gas 0.56 eV (77%) too low, the 5 splittings on the surface 0.29 eV (31%) too low and the 3 recombinations 0.28 eV (22%) too high. In rev-vdW-DF2, 29 differences between them of over 0.2 eV (0.87 on average) were 58% off, and 86% had the right sign. So rev-vdW-DF2 missed our pass mark (0.2 eV and 25%, with differences under 50% off and 85% right in sign). RPBE met it. Trends between faces are barely tested. No measured case had a halogen, a precursor or a large ligand, or was on Mo or a silicide.", "A random 162 steps were searched again on PET-MAD alone, about three times as hard and from another seed. In rev-vdW-DF2 its top was over 0.1 eV lower (about 14% of a typical barrier) in 24, and that much higher in 11. Only 10 of the lower ones were converged saddles that lead to the products, and those were at most 0.5 eV lower.", "As a test of the program alone, VASP made r²SCAN+rVV10 single points on the same structures for 1099 steps of smaller fragments without spin. Its barriers differed from our DFT code's by a mean 0.004 eV (0.6% of their mean size), and by at most 0.03."], "outcome": "The top is a saddle that was converged on DFT's forces, with a negative curvature along its mode. DFT relaxations from its two sides gave the structures before and after it. Those could stop at 0.05 eV/Å, so either may be a shelf and no true minimum.", "top_above_the_reactants_eV": {"rev-vdW-DF2": 1.88, "r²SCAN+rVV10": 1.97, "optB88-vdW": 1.84, "RPBE": 1.95, "range": "0.13 eV, 7% of their mean size (0.13 eV without RPBE)"}, "reaction_energy_eV": {"rev-vdW-DF2": -0.42, "r²SCAN+rVV10": -0.47, "optB88-vdW": -0.47, "RPBE": -0.35, "range": "0.12 eV, 28% of their mean size (0.05 eV without RPBE)", "signs": "agree"}, "rates": {"about": "By transition-state theory, at kT/h over the highest in free energy of the top and the two sides, with no tunnelling, diffusion or count of equivalent paths. Where two fragments meet, a constant is per site, and is to be multiplied by both coverages. The adsorbate's atoms vibrate harmonically on a rigid slab, with imaginary modes and those under 50 cm⁻¹ raised to that, which understates the entropy of what is loosely bound.", "°C": [200, 300, 400], "forward": {"rev-vdW-DF2_zero_point_change_to_the_top_eV": -0.13, "rev-vdW-DF2_prefactor_over_the_top_at_300_°C_per_s": "1.7e+13", "log10_rate_constant_per_s": {"rev-vdW-DF2": [-5.5, -2.1, 0.2], "r²SCAN+rVV10": [-6.5, -3.0, -0.5], "optB88-vdW": [-5.1, -1.8, 0.5], "RPBE": [-6.3, -2.8, -0.3], "range": [1.4, 1.2, 1.0], "range_without_RPBE": [1.4, 1.2, 1.0]}}, "backward": {"rev-vdW-DF2_zero_point_change_to_the_top_eV": 0.04, "rev-vdW-DF2_prefactor_over_the_top_at_300_°C_per_s": "2.5e+11", "log10_rate_constant_per_s": {"rev-vdW-DF2": [-13.4, -9.1, -6.1], "r²SCAN+rVV10": [-15.0, -10.4, -7.2], "optB88-vdW": [-13.6, -9.2, -6.2], "RPBE": [-13.5, -9.2, -6.1], "range": [1.6, 1.3, 1.1], "range_without_RPBE": [1.6, 1.3, 1.1]}}}, "in_rev-vdW-DF2": {"apart": {"N(CH3)2*": "N to 2 Al", "CH3*": "C to 1 Al", "CH3N*": "N to 2 Al and 2 Ti"}, "along_the_path": {"before": {"eV_against_the_top_on_the_structures_mesh": -1.87, "parting_C1–N5_Å": 1.48, "bonded": "N to 2 Al"}, "top": {"eV_against_the_top_on_the_structures_mesh": 0.0, "parting_C1–N5_Å": 2.12, "bonded": "C to 1 Al; N to 2 Al"}, "after": {"eV_against_the_top_on_the_structures_mesh": -2.22, "parting_C1–N5_Å": 3.14, "bonded": "C to 1 Al; N to 2 Al and 1 Ti"}}, "at_the_top": {"bonds_to_the_slab_Å": {"C1–Al(s)": [2.4], "N5–Al(s)": [1.9, 1.94]}, "own_bonds_Å": {"C1–H2": 1.09, "C1–H3": 1.09, "C1–H4": 1.09, "N5–C6": 1.47, "C6–H7": 1.1, "C6–H8": 1.1, "C6–H9": 1.1}, "bader_charge_e": -1.31, "bader_charges_e": {"C1": -0.2, "H2": 0.04, "H3": 0.04, "H4": 0.04, "N5": -1.56, "C6": 0.31, "H7": 0.01, "H8": 0.0, "H9": -0.0}, "work_function_eV": {"clean": 4.29, "with_it": 3.92}, "largest_move_of_a_slab_atom_Å": 0.17, "wavenumbers_cm-1": "543i 105 123 150 201 205 226 299 392 475 609 720 994 1029 1066 1103 1352 1375 1387 1422 1432 2895 2957 2962 2982 3099 3130", "structure_Å": "C1 0.00 0.00 2.29; H2 0.88 0.47 1.84; H3 -0.63 0.67 2.88; H4 0.22 -0.96 2.75; N5 -1.41 -1.05 1.10; C6 -2.38 -1.17 2.21; H7 -3.11 -1.95 1.97; H8 -1.88 -1.46 3.14; H9 -2.93 -0.23 2.37; Al(s) -0.87 0.53 0.11; Al(s) -0.76 -2.50 0.07"}}, "run_times": ["a search for a fragment's poses with the learned potential PET-MAD (93 atoms): 664 s on 16 vCPUs (AMD EPYC).", "a search for a step's saddles with the learned potential PET-MAD (93 atoms): 1,527 s on 16 vCPUs (AMD EPYC).", "rev-vdW-DF2 search for a saddle and its ends in our DFT code, with the learned potential PET-MAD choosing the steps, 2 runs (93 atoms): 391 to 721 s each on 16 vCPUs (AMD EPYC).", "rev-vdW-DF2 relaxation of a slab in our DFT code (84 atoms): 24 s on 16 vCPUs (AMD EPYC).", "rev-vdW-DF2 single point on a slab in our DFT code, with a search for lower electronic states, 3 runs (84 to 93 atoms): 22 to 332 s each on 16 vCPUs (AMD EPYC).", "r²SCAN+rVV10 single point on a slab in our DFT code, with a search for lower electronic states, 2 runs (84 to 93 atoms): 85 to 129 s each on 16 vCPUs (AMD EPYC).", "optB88-vdW single point on a slab in our DFT code, with a search for lower electronic states, 2 runs (84 to 93 atoms): 35 to 203 s each on 16 vCPUs (AMD EPYC, Intel Xeon).", "RPBE single point on a slab in our DFT code, with a search for lower electronic states, 2 runs (84 to 93 atoms): 26 to 51 s each on 16 vCPUs (AMD EPYC).", "searches for saddles and their ends with a learned potential, and not DFT (93 atoms): 27 s on one shared H100.", "rev-vdW-DF2 force constants of an adsorbate by finite differences in our DFT code, 2 runs (93 atoms): 393 to 397 s each on 16 vCPUs (AMD EPYC)."]}